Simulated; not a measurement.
{"property": "XPS core-level shifts at a defect", "host": "zinc-blende ZnS", "formula": "ZnS", "space_group": "F-43m", "defect": "N on a site of S", "symbol": "N_S(-1)", "charge": -1, "series": ["Core-level shifts of the host's atoms around a guest on a site of S in zinc-blende ZnS"], "method": "Every value is calculated by DFT, and not measured, in the plane-wave PAW program VASP 6.6.1. The cell has 216 sites, on a lattice from r²SCAN in our DFT code, with one mean-value k-point, a cutoff of 410 eV, a finer grid for the density than usual and the PAW files N, S_GW and Zn. The start is the lowest state of this charge in an earlier search of many sites, shapes and spins, in r²SCAN and HSE06. Its relaxation is in the meta-GGA r²SCAN, as a closed shell. That state's bonds, charges and core levels are used to choose at most three atoms, within 5.5 Å of the defect. On that structure, r²SCAN, the screened hybrid HSE06 and the GGA PBEsol give each one's binding energy as the difference of two total energies (ΔSCF), without and with a whole core hole. Its electron leaves the cell, the valence electrons relax, and the atoms and the other core electrons are held. The hole has no spin, and there is no spin–orbit coupling. Such an energy holds a constant of the PAW file, so only its shift is given, from a reference in the same supercell. Our own code aligns each cell with the perfect one by its far atoms' core levels, and takes out the potential of a charged defect's images, as Kumagai and Oba's point charges (Phys. Rev. B 89, 195205) in the crystal's calculated static permittivity. Bader charges are from critic2, with the smooth valence density summed in the whole density's basins, so they can differ from all-electron ones. The warm-ups start from neutral atoms' density, which in a charged cell draws a harmless warning from VASP's mixer (BRMIX).", "definitions": "A positive shift is to a higher binding energy. It's that between two peaks of one sample, with one Fermi level, in the limit of few defects. A defect that moves the Fermi level also moves all the peaks together, which isn't counted. A charged defect's own potential is counted, with no screening by free carriers or by a nearby defect of the other sign. The initial-state part is from the Kohn–Sham core level in the ground state, and the screening part is the rest, which is negative where the electrons screen the hole better than at the reference. The final state is the one that an SCF with a closed shell reached, and there are no satellites, widths or intensities. Few atoms lie beside a dilute defect, so a shift doesn't show that its peak could be seen. A small v is a vacancy.", "lab_check": "This method missed its lab check, whose mark was a mean miss of 25%. On 36 shifts of a host's atom with one or two known bonds changed, r²SCAN's mean miss was 0.63 eV, or 56% of the measured shifts' mean size (59% in HSE06 and 52% in PBEsol). Of the 34 that were measured at 0.3 eV or more, it gave 33 the right sign and 1 almost no shift, but it gave the smaller shift of Si–H in silicon the wrong sign. All are lines of O, C, Si, Ge or As, so no metal's line was checked, and none was measured at a lone defect in a bulk crystal. They are of the same bond at a surface, at an interface or in a film, where its strain, screening and charge differ. Our shift was too large in 13 of the 14 where our defect was charged (mostly O–H), and too small in 15 of the 22 where it was neutral. On 6 shifts between two forms of a guest, mostly in heavily doped or implanted samples, r²SCAN's mean miss was 2.55 eV (89%), with every sign right. Most of that miss is from two shifts in SiO₂ between forms of opposite charge, which it made about 2.5 times too large.", "known_error": "In our tests in r²SCAN, a cell about twice as large moved 35 shifts at 16 charged defects by a mean 0.02 eV (1.5% of their mean size) and at most 0.08, and 12 shifts at 6 neutral ones by a mean 0.04 eV (6%) and at most 0.15, at a deep defect in silicon. A cutoff of 600 eV with harder PAW files for the light elements moved 20 shifts by a mean 0.01 eV (0.7%). Like atoms' core levels in the perfect cells differ by up to 0.04 eV, and mostly by under 0.01, so a shift of under 0.1 eV means little. Searching 47 defects again, with three times the random moves, found a state that was over 0.1 eV lower at 5 of their 154 stable charges (3%), all in oxides.", "notes": ["N's own line isn't given, as this defect is the reference for N's other forms in this crystal.", "In our tests on a few gas molecules, the frozen core of this PAW file for S made S 2p shifts about 6% larger than all-electron ΔSCF's in PySCF."], "lines": [{"line": "Zn 2p", "atom": "Zn4", "which": "the Zn whose bonds the defect changes most, or one of several such, which is on or near a site of its own, 2.0 Å from the nearest part of the defect", "neighbours_in_r²SCAN": "1 N at 1.95 Å and 3 S at 2.42 Å", "Bader_charge_in_r²SCAN_e": 0.99, "against": "the line of Zn in the perfect crystal", "shift_eV": {"r²SCAN": -0.87, "HSE06": -0.89, "PBEsol": -0.82}, "agreement_between_methods": "The three methods agree on the sign. They span 0.07 eV, or 8% of their mean size.", "parts_in_r²SCAN_eV": {"initial_state": -0.94, "screening": 0.07}, "alignment_and_images_included_in_r²SCAN_eV": -0.31, "reference_sites_in_r²SCAN": [{"neighbours": "4 S at 2.33 Å", "Bader_charge_e": 0.95}]}, {"line": "S 2p", "atom": "S15", "which": "of the S at and around the defect, the one with the largest initial-state shift, which is on or near a site of its own, 3.7 Å from the nearest part of the defect", "neighbours_in_r²SCAN": "4 Zn at 2.32 to 2.42 Å", "Bader_charge_in_r²SCAN_e": -0.95, "against": "the line of S in the perfect crystal", "shift_eV": {"r²SCAN": -0.48, "HSE06": -0.48, "PBEsol": -0.45}, "agreement_between_methods": "The three methods agree on the sign. They span 0.03 eV, or 6% of their mean size.", "parts_in_r²SCAN_eV": {"initial_state": -0.46, "screening": -0.02}, "alignment_and_images_included_in_r²SCAN_eV": -0.3, "reference_sites_in_r²SCAN": [{"neighbours": "4 Zn at 2.33 Å", "Bader_charge_e": -0.95}]}], "structure_in_r²SCAN": {"shape": "One N lies on a 4-fold site of S, with 4 Zn at 1.95 Å.", "largest_force_eV_per_Å": 0.02, "triplet_above_the_closed_shell_at_this_structure_and_k_point_eV": 3.09, "nearest_and_most_shifted_atoms": {"columns": "atom, x, y and z (Å from the defect's middle), Bader charge (e), and initial-state shift (eV; S 2p and Zn 2p) from its own site in the perfect crystal, or for one of the defect's own atoms from its reference", "rows": ["N1 0.000 0.000 0.000 -1.45 –", "Zn2 -1.126 -1.127 -1.127 +0.99 -0.94", "Zn3 1.126 -1.127 1.128 +0.99 -0.94", "Zn4 -1.127 1.127 1.127 +0.99 -0.94", "Zn5 1.128 1.127 -1.126 +0.99 -0.94", "S6 -2.645 -0.015 -2.643 -0.95 -0.46", "S7 -2.644 -2.644 -0.015 -0.95 -0.46", "S8 0.016 2.645 -2.643 -0.95 -0.46", "S9 2.645 0.015 -2.643 -0.95 -0.46", "S10 -0.015 -2.645 -2.644 -0.95 -0.46", "S11 2.645 2.644 -0.014 -0.95 -0.46", "S12 -2.644 0.016 2.646 -0.95 -0.46", "S13 2.645 -2.645 0.017 -0.95 -0.46", "S14 -2.645 2.645 0.017 -0.95 -0.46", "S15 -0.016 2.644 2.646 -0.95 -0.46", "S16 2.645 -0.017 2.646 -0.95 -0.46"]}, "primitive_cell_Å": ["2.6951 -2.6951 0.0000", "-2.6951 0.0000 -2.6951", "2.6951 2.6951 0.0000"], "supercell_matrix": [[-3, 0, 3], [-3, 0, -3], [-3, -6, -3]], "nearest_image_Å": 16.2}, "run_times": ["r²SCAN relaxation in VASP, with core levels and a triplet's single point (216 atoms): 2,491 s on 16 vCPUs (AMD EPYC).", "r²SCAN relaxation of the perfect cell in VASP, with core levels (216 atoms): 1,038 s on 16 vCPUs (AMD EPYC).", "r²SCAN single point in VASP, and its Bader charges in critic2, 2 runs (216 atoms): 1,462 to 1,545 s each on 16 vCPUs (AMD EPYC).", "r²SCAN single points without a core hole and with each, in VASP, from a semilocal warm-up, 3 runs (216 atoms): 1,246 to 3,804 s each on 16 vCPUs (Intel Xeon).", "HSE06 single point without a core hole, in VASP, from a semilocal warm-up, 2 runs (216 atoms): 3,843 to 5,061 s each on 16 vCPUs (AMD EPYC, Intel Xeon).", "HSE06 single point with a core hole, in VASP, from a semilocal warm-up, 4 runs (216 atoms): 3,773 to 6,129 s each on 16 vCPUs (AMD EPYC, Intel Xeon).", "PBEsol single points without a core hole and with each, in VASP, from a semilocal warm-up, 3 runs (216 atoms): 807 to 1,983 s each on 16 vCPUs (AMD EPYC, Intel Xeon).", "PBEsol single point without a core hole, in VASP, from a semilocal warm-up (216 atoms): 671 s on 16 vCPUs (Intel Xeon)."]}